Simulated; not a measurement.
{"material": "amorphous SiO₂/largely crystalline HfO₂ with an oxide layer of 75% La and 25% Ga", "family": "dipole layers between amorphous silica and largely crystalline hafnia", "design": {"dopant": "La", "codopant": "Ga", "share": 25}, "added_cations_1e14_per_cm2": {"Ga": 1.81, "La": 5.44}, "method": "Learned potentials made this structure. NEP89 quenched the two films, and PET-MAD relaxed them, and then, with every mass set to 25 u, melted the middle of the stack at 5000 K, held it at 3200 K for 4.5 ps, cooled it to 1400 K in 9 ps and then to 100 K, and relaxed it. r²SCAN at 500 eV (PAW, Γ point, dipole correction) then relaxed it for up to 12 steps, towards 0.12 eV/Å. Atoms tagged 0 stayed where the potentials put them, and those tagged 2 moved as one body. The undoped stacks' and crystalline oxides' values were calculated beforehand in the DFT code, with the same PAW files. A threshold shift is the vacuum step of a blank, which is the same stack with a layer of HfO₂, less this stack's.", "check_against_measurements": "This method missed its check: for six elements, differences between mean shifts were 0.32 V off, where 0.25 was allowed and predicting no change gives 0.44. That supports a large change's direction, and not its size. The other quantities are unchecked. No measured shift was compared for Ga.", "limits": "There is no silicon channel, gate metal or fixed charge, and the layer was put at the interface by hand. The potentials have no explicit long-range electrostatics. PET-MAD's energies favour large dipoles more than r²SCAN's do, so it probably exaggerates differences between layers. The slab's free faces can set its gap. The melt's height is fixed by an assumed volume for each oxide, which the added thickness mostly repeats.", "note": "This is one small glass. Its step scatters from glass to glass by 0.6 to 1.2 V, depending on the layer, so only the mean of many is a prediction. A state's shares are as the DFT code divides it among the atoms, and another division would give other shares.", "zero_of_the_shifts": "The blank only adds HfO₂ to HfO₂, which should shift nothing, yet its vacuum step lies 0.26 ± 0.05 V from that of the stack with no layer, for an unknown cause. So the zero of these shifts is unsure by about that much, and those from the blank were mostly more negative than the measured ones.", "threshold_shift_of_all_cells_V": {"mean": -0.557, "standard_error": 0.062, "cells": 128, "mean_from_the_stack_with_no_layer": -0.292}, "r2SCAN": {"vacuum_step_hafnia_less_silica_eV": -1.283, "slab_gap_eV": 4.127, "highest_filled_state_shares": {"O": 0.92, "Si": 0.01, "Hf": 0.01, "La": 0.06, "Ga": 0.0}, "lowest_empty_state_shares": {"O": 0.58, "Si": 0.09, "Hf": 0.03, "La": 0.08, "Ga": 0.21}, "threshold_shift_V": -0.72, "largest_force_left_eV_per_angstrom": 0.057, "dopants": {"Ga": {"effective_coordination_number": 3.91, "oxygen_bond_angstrom": 1.848, "share_of_its_oxygens_on_Si": 0.71, "share_of_its_oxygens_on_Hf": 0.0}, "La": {"effective_coordination_number": 5.41, "oxygen_bond_angstrom": 2.433, "share_of_its_oxygens_on_Si": 0.48, "share_of_its_oxygens_on_Hf": 0.43}}, "Si_O_Si_bridges": 41, "oxygens_on_one_Si": 14, "O_O_bonds": 0}, "structure_from_the_learned_potentials": {"cell_angstrom": [10.5, 10.5, 30.0], "elements": "O O Si O Si Si Si O O O O Si O O O O O O O Si O Si O Si O Si Si O O Si O Si O O O O O Si O O Si O Si Si O O Si O O O O Si Si O O O Si O Si O O O O O O O O Si O Si Si O Hf O O Hf O Hf O O Hf O Hf O O O O O Hf Hf O O Hf O O O O Hf O O Hf O O O O O O O Hf Hf O O O O Hf O Hf O Hf Hf O O Hf Hf Hf O O Hf O O Hf O Hf O O O O Hf O Hf O O O O O O O O La O O La O O O Ga O La La La O Ga La O", "tags": "01110001101101101001010101101101101111000100010111111011000110001001110122111111122221211221121121211211112212212122222112221121222221112211212111111111111111111111", "positions_angstrom": [[1.367, 3.552, 9.223], [0.251, 3.049, 11.614], [6.909, 4.822, 9.772], [0.994, 5.453, 10.981], [2.68, 0.043, 7.428], [1.785, 3.06, 7.727], [7.221, 2.867, 6.112], [5.288, 7.396, 13.122], [9.08, 10.104, 11.018], [1.906, 1.447, 7.66], [6.86, 8.853, 11.568], [3.444, 9.447, 12.242], [5.672, 4.278, 8.815], [2.604, 0.204, 12.594], [6.605, 6.302, 19.188], [3.459, 10.0, 8.774], [2.94, 3.708, 11.414], [0.466, 3.497, 6.802], [2.461, 7.602, 8.754], [0.065, 2.549, 15.432], [6.526, 1.433, 5.711], [10.308, 6.171, 11.805], [8.234, 2.994, 7.464], [7.51, 10.07, 10.717], [9.153, 5.465, 6.734], [6.551, 9.222, 17.458], [7.492, 7.595, 15.198], [6.089, 9.77, 6.945], [6.846, 0.945, 11.165], [6.107, 8.809, 12.983], [8.081, 5.749, 9.052], [10.226, 8.993, 10.923], [3.342, 2.756, 13.839], [5.876, 3.805, 6.325], [0.94, 1.25, 15.042], [9.713, 7.429, 10.969], [6.423, 5.634, 11.089], [1.437, 3.879, 10.81], [10.291, 7.312, 8.047], [7.688, 7.738, 7.522], [4.943, 3.433, 7.636], [7.159, 8.892, 14.193], [8.811, 6.591, 7.855], [9.366, 3.856, 6.582], [3.839, 0.305, 6.28], [3.829, 8.662, 10.888], [5.399, 0.698, 6.677], [4.606, 4.916, 13.327], [8.135, 2.695, 12.658], [3.031, 3.926, 19.03], [2.696, 8.066, 12.98], [9.548, 3.509, 12.622], [6.94, 2.501, 11.536], [5.242, 8.067, 8.735], [7.498, 3.397, 10.316], [10.104, 3.549, 14.144], [3.756, 8.474, 9.306], [8.5, 3.417, 5.192], [6.584, 8.789, 8.112], [4.888, 9.866, 12.977], [0.403, 6.723, 13.241], [1.533, 9.385, 7.132], [3.312, 3.668, 7.425], [7.314, 9.8, 9.161], [6.757, 8.95, 19.1], [0.505, 9.265, 9.524], [5.182, 1.82, 7.867], [1.1, 8.195, 13.465], [3.897, 8.802, 15.318], [4.046, 3.527, 12.635], [1.046, 8.33, 8.31], [0.489, 9.166, 12.332], [8.402, 9.606, 23.273], [4.904, 0.542, 24.8], [5.135, 4.636, 17.335], [1.368, 0.071, 19.346], [1.367, 9.357, 21.119], [4.916, 5.174, 19.253], [8.362, 4.038, 21.125], [4.954, 9.268, 21.08], [10.143, 2.706, 20.666], [10.15, 5.474, 22.992], [1.398, 4.355, 23.277], [3.152, 0.218, 22.989], [3.15, 5.466, 22.982], [8.376, 9.286, 21.132], [10.152, 0.224, 22.981], [4.888, 4.027, 21.025], [1.498, 5.252, 19.314], [6.652, 6.942, 24.374], [1.4, 0.54, 24.802], [1.468, 10.098, 17.362], [4.769, 0.049, 19.458], [1.397, 2.982, 24.752], [6.752, 3.717, 19.139], [10.207, 4.204, 19.264], [4.897, 2.984, 24.755], [8.282, 5.096, 19.232], [3.15, 2.94, 22.795], [4.94, 2.121, 15.998], [6.629, 2.536, 20.756], [8.399, 5.794, 24.808], [3.312, 6.48, 19.011], [1.459, 4.09, 21.151], [1.318, 6.808, 20.626], [3.138, 1.194, 19.112], [10.15, 8.197, 22.795], [6.651, 8.195, 22.791], [6.684, 7.71, 20.693], [10.152, 6.944, 24.38], [4.901, 5.793, 24.797], [4.913, 6.732, 20.952], [10.152, 2.948, 22.794], [8.422, 4.885, 17.258], [3.152, 6.939, 24.37], [3.151, 8.192, 22.786], [10.153, 1.69, 24.375], [6.653, 0.223, 22.984], [6.652, 1.688, 24.379], [3.113, 2.655, 20.657], [1.354, 1.579, 20.838], [8.402, 0.541, 24.801], [1.401, 9.606, 23.273], [3.152, 1.689, 24.38], [10.185, 8.048, 20.73], [4.848, 1.507, 20.956], [8.401, 8.236, 24.747], [3.22, 7.81, 20.709], [4.9, 8.234, 24.744], [8.403, 2.982, 24.749], [4.901, 4.351, 23.276], [6.652, 5.47, 22.985], [8.402, 4.358, 23.279], [7.871, 10.183, 17.3], [10.075, 1.23, 19.056], [6.611, 1.115, 19.16], [1.403, 8.234, 24.746], [4.902, 9.605, 23.273], [8.419, 1.502, 20.93], [8.421, 0.049, 19.462], [1.403, 5.793, 24.803], [0.942, 3.63, 16.275], [6.646, 2.944, 22.798], [8.661, 6.758, 20.474], [3.116, 9.148, 19.24], [6.541, 7.897, 16.512], [0.876, 6.326, 17.726], [1.04, 8.634, 14.976], [10.015, 10.096, 16.153], [9.196, 5.068, 12.217], [9.009, 7.758, 15.672], [2.649, 8.025, 17.091], [5.119, 9.953, 17.489], [5.449, 2.877, 12.04], [2.9, 6.166, 15.39], [3.83, 7.263, 14.33], [7.255, 6.181, 14.382], [10.119, 5.658, 15.927], [3.416, 3.957, 16.03], [6.837, 2.785, 16.921], [10.072, 9.191, 19.108], [6.18, 5.758, 12.875], [3.321, 0.614, 14.888], [9.172, 1.998, 16.064]]}, "structure_after_r2SCAN": {"cell_angstrom": [10.5, 10.5, 30.0], "elements": "O O Si O Si Si Si O O O O Si O O O O O O O Si O Si O Si O Si Si O O Si O Si O O O O O Si O O Si O Si Si O O Si O O O O Si Si O O O Si O Si O O O O O O O O Si O Si Si O Hf O O Hf O Hf O O Hf O Hf O O O O O Hf Hf O O Hf O O O O Hf O O Hf O O O O O O O Hf Hf O O O O Hf O Hf O Hf Hf O O Hf Hf Hf O O Hf O O Hf O Hf O O O O Hf O Hf O O O O O O O O La O O La O O O Ga O La La La O Ga La O", "tags": "01110001101101101001010101101101101111000100010111111011000110001001110122111111122221211221121121211211112212212122222112221121222221112211212111111111111111111111", "positions_angstrom": [[1.367, 3.552, 9.223], [0.34, 3.016, 11.607], [6.923, 4.803, 9.765], [1.074, 5.44, 10.991], [2.68, 0.043, 7.428], [1.785, 3.06, 7.727], [7.221, 2.867, 6.112], [5.316, 7.355, 13.083], [9.087, 10.069, 11.031], [1.906, 1.447, 7.66], [6.864, 8.818, 11.538], [3.466, 9.428, 12.242], [5.672, 4.278, 8.815], [2.62, 0.175, 12.6], [6.65, 6.156, 19.134], [3.459, 10.0, 8.774], [3.017, 3.691, 11.39], [0.466, 3.497, 6.802], [2.461, 7.602, 8.754], [0.116, 2.502, 15.413], [6.526, 1.433, 5.711], [10.364, 6.142, 11.795], [8.234, 2.994, 7.464], [7.522, 10.047, 10.717], [9.153, 5.465, 6.734], [6.599, 9.125, 17.409], [7.554, 7.566, 15.133], [6.089, 9.77, 6.945], [6.862, 0.924, 11.158], [6.122, 8.769, 12.956], [8.081, 5.749, 9.052], [10.244, 8.971, 10.93], [3.395, 2.712, 13.82], [5.876, 3.805, 6.325], [1.008, 1.213, 15.046], [9.761, 7.396, 10.959], [6.437, 5.61, 11.073], [1.507, 3.867, 10.81], [10.291, 7.312, 8.047], [7.688, 7.738, 7.522], [4.943, 3.433, 7.636], [7.191, 8.864, 14.151], [8.811, 6.591, 7.855], [9.366, 3.856, 6.582], [3.839, 0.305, 6.28], [3.838, 8.664, 10.879], [5.399, 0.698, 6.677], [4.658, 4.883, 13.334], [8.22, 2.647, 12.608], [3.089, 3.787, 18.964], [2.727, 8.032, 12.958], [9.625, 3.471, 12.595], [6.996, 2.479, 11.516], [5.242, 8.067, 8.735], [7.522, 3.374, 10.281], [10.172, 3.504, 14.121], [3.756, 8.474, 9.306], [8.5, 3.417, 5.192], [6.584, 8.789, 8.112], [4.914, 9.836, 12.97], [0.441, 6.694, 13.235], [1.533, 9.385, 7.132], [3.312, 3.668, 7.425], [7.314, 9.8, 9.161], [6.841, 8.8, 19.028], [0.505, 9.265, 9.524], [5.182, 1.82, 7.867], [1.142, 8.165, 13.455], [3.959, 8.703, 15.282], [4.103, 3.495, 12.631], [1.046, 8.33, 8.31], [0.508, 9.138, 12.337], [8.457, 9.409, 23.215], [4.959, 0.344, 24.742], [5.189, 4.54, 17.269], [1.424, -0.07, 19.319], [1.404, 9.192, 21.073], [4.967, 5.025, 19.198], [8.403, 3.869, 21.064], [5.029, 9.085, 21.022], [10.194, 2.552, 20.601], [10.204, 5.276, 22.934], [1.452, 4.157, 23.219], [3.207, 0.021, 22.93], [3.205, 5.268, 22.924], [8.43, 9.119, 21.076], [10.207, 0.026, 22.922], [4.949, 3.857, 20.965], [1.542, 5.103, 19.236], [6.706, 6.744, 24.316], [1.454, 0.343, 24.743], [1.569, 10.007, 17.329], [4.812, -0.094, 19.437], [1.452, 2.785, 24.693], [6.806, 3.566, 19.066], [10.254, 4.07, 19.222], [4.951, 2.786, 24.697], [8.324, 4.952, 19.17], [3.204, 2.742, 22.737], [4.949, 2.018, 15.97], [6.68, 2.38, 20.695], [8.453, 5.596, 24.749], [3.368, 6.341, 18.948], [1.522, 3.928, 21.085], [1.362, 6.647, 20.555], [3.194, 1.06, 19.077], [10.205, 7.999, 22.736], [6.705, 7.998, 22.732], [6.735, 7.555, 20.627], [10.206, 6.746, 24.321], [4.956, 5.595, 24.738], [4.965, 6.562, 20.894], [10.207, 2.75, 22.735], [8.488, 4.799, 17.198], [3.206, 6.741, 24.312], [3.206, 7.994, 22.728], [10.207, 1.493, 24.317], [6.707, 0.025, 22.925], [6.706, 1.491, 24.32], [3.164, 2.509, 20.598], [1.403, 1.423, 20.793], [8.457, 0.343, 24.743], [1.456, 9.408, 23.214], [3.206, 1.491, 24.321], [10.236, 7.892, 20.665], [4.892, 1.344, 20.93], [8.455, 8.038, 24.689], [3.271, 7.634, 20.652], [4.955, 8.036, 24.686], [8.458, 2.785, 24.691], [4.955, 4.153, 23.218], [6.706, 5.272, 22.927], [8.456, 4.16, 23.221], [7.897, 10.109, 17.238], [10.126, 1.091, 18.994], [6.654, 0.954, 19.147], [1.458, 8.036, 24.687], [4.957, 9.407, 23.214], [8.479, 1.34, 20.882], [8.475, -0.097, 19.424], [1.458, 5.595, 24.744], [0.976, 3.577, 16.276], [6.701, 2.746, 22.74], [8.724, 6.606, 20.39], [3.162, 9.016, 19.224], [6.606, 7.81, 16.454], [0.93, 6.227, 17.676], [1.1, 8.595, 14.968], [10.084, 10.057, 16.166], [9.261, 5.024, 12.187], [9.071, 7.741, 15.6], [2.711, 7.927, 17.057], [5.156, 9.83, 17.46], [5.521, 2.869, 12.052], [2.898, 6.094, 15.326], [3.864, 7.18, 14.285], [7.334, 6.16, 14.313], [10.171, 5.619, 15.862], [3.444, 3.903, 15.989], [6.884, 2.657, 16.837], [10.13, 9.054, 19.044], [6.226, 5.726, 12.854], [3.367, 0.526, 14.921], [9.216, 1.93, 16.007]]}, "run_times": ["melt and quench of 2 cells with the learned potential PET-MAD, 64 runs (164 atoms): 2,234 to 7,259 s each on 4 vCPUs (AMD EPYC, Intel Xeon).", "r²SCAN relaxation, 128 runs (164 atoms): 120 to 1,363 s each on 16 vCPUs (AMD EPYC, Intel Xeon).", "HSE06 single point, 4 runs (164 atoms): 431 to 812 s each on 16 vCPUs (AMD EPYC, Intel Xeon)."]}